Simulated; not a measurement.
{"formula": "Hf3NbZn12", "space_group": "P4/mmm", "property": "plasma frequency and Fermi velocity", "method": {"name": "r²SCAN", "program": "The DFT code and BoltzTraP2 26.3.1", "known_error": "In our tests on 28 metals, its plasma frequencies missed the measured ones by 13% in the median and were mostly too high, most of all in the magnets Fe and FeSn, at 1.7 and 2.6 times the measured."}, "notes": ["BoltzTraP2 interpolated the bands from 1356 irreducible k-points. The sums over the Fermi surface are at 300 K, without spin–orbit coupling. The plasma frequency is Drude's, unscreened. All electrons are taken to have one mean free path λ, which isn't calculated. Correlations that make electrons heavier are left out."], "values": {"plasma_frequency_eV": 4.18, "rms_fermi_velocity_1e5_m_per_s": 4.41, "resistivity_times_mean_free_path_1e-16_ohm_m2": 13.9, "lowest_plasma_frequency_eV": 3.62, "highest_plasma_frequency_eV": 4.44, "resistivity_times_mean_free_path_along_best_axis_1e-16_ohm_m2": 12.0, "resistivity_times_mean_free_path_along_worst_axis_1e-16_ohm_m2": 20.3}, "structure": {"cell": {"a": 3.964, "c": 15.967}, "sites": [["Hf", "1a", 0, 0, 0], ["Hf", "2g", 0, 0, 0.2537], ["Nb", "1b", 0, 0, 0.5], ["Zn", "1c", 0.5, 0.5, 0], ["Zn", "1d", 0.5, 0.5, 0.5], ["Zn", "2h", 0.5, 0.5, 0.2529], ["Zn", "4i", 0, 0.5, 0.1267], ["Zn", "4i", 0, 0.5, 0.38]], "relaxed_in": "r²SCAN", "starting_structure": "a calculated one from the Alexandria database"}, "ground_state": {"method": "r²SCAN", "program": "dft", "energy_above_hull_meV_per_atom": 21, "magnetic_order": "none"}, "notes_on_the_results": {"notes": ["The plasma frequency is 4.44 eV in the ab plane and 3.62 along c, with a root mean square of 4.18. On their own k-mesh, these sums have 0.54 states per eV and atom at the Fermi level.", "The resistivity times λ is 12.0 × 10⁻¹⁶ Ω m² in the ab plane and 20.3 along c, with a harmonic mean of 13.9."]}, "run_times": {"this_property": ["r²SCAN single point with band energies, 10 runs (16 atoms, 196 k-points): from 9 s (bands at 44 k-points) to 59 s (bands at 546 k-points) on 16 vCPUs (AMD EPYC), summing to 5.8 min.", "BoltzTraP2, band interpolation and Boltzmann transport, 5 runs (16 atoms): from 7 s (12 bands, 44 irreducible k-points) to 20 s (13 bands, 1,356 irreducible k-points) on 4 vCPUs (AMD EPYC), summing to 56 s.", "Together these used 96 vCPU-minutes."]}}